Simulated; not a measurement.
{"formula": "GaHfTe", "space_group": "P4/nmm", "property": "orbital make-up of the electronic states", "method": {"name": "r²SCAN, with Löwdin's projections of the states", "program": "our DFT code", "known_error": "In our tests on 61 crystals, our DFT code and VASP agreed within 0.05 eV on a centre and 1 point on a share nine times in ten, but another choice of orbitals often changes a share by 10 to 60% of itself, and typically moves a centre by 0.1 eV, or by 0.3 for an early metal's d and 0.7 for a metal's p."}, "notes": ["Our DFT code projects the states on free atoms' orbitals, made orthogonal by Löwdin's method, and our own script averages over energy, so counts and shares are approximate.", "A shell's centre is the mean energy of the middle 80% of its filled states, over all its element's atoms, and its marks are the means around their 10% and 90% points. Its count includes its share of the bonds, so a formally empty shell has one too.", "Energies are from the Fermi level, and states are counted down to −17 eV. A shell may have gaps between its marks, so its centre is a mean and needn't be a level. Weight in a distant band can pull a mark far out, and the centre too.", "Densities of states are of both spins, and are converged to about 5%, except beside narrow peaks and in dips. Those at the Fermi level are averaged over about 0.1 eV, so beside a steep edge they take in its tail.", "The rest of the states lies in shells that aren't named, such as most elements' outer s, or in no orbital, as between the atoms. Most metals' empty p shells aren't projected on, so their neighbours' counts and shares take in part of that weight.", "These states are calculated without spin–orbit coupling, which would split Hf 5d and Te 5p."], "values": {"filled_shells": {"Ga 4s": {"electrons_per_atom": 1.1, "centre_eV": -6.03, "lower_mark_eV": -8.9, "upper_mark_eV": -2.5}, "Ga 4p": {"electrons_per_atom": 2.2, "centre_eV": -2.66, "lower_mark_eV": null, "upper_mark_eV": -0.4}, "Hf 5d": {"electrons_per_atom": 3.1, "centre_eV": -2.46, "lower_mark_eV": null, "upper_mark_eV": -0.3}, "Te 5s": {"electrons_per_atom": 1.7, "centre_eV": -12.05, "lower_mark_eV": -13.2, "upper_mark_eV": -8.6}, "Te 5p": {"electrons_per_atom": 4.2, "centre_eV": -3.75, "lower_mark_eV": -6.0, "upper_mark_eV": -1.5}}, "states_at_the_fermi_level_per_eV_per_atom": 0.43, "mean_states_per_eV_per_atom_in_ranges_from_the_fermi_level": {"−1.5 to 0 eV": 0.62, "−0.3 to 0 eV": 0.54, "0 to 0.3 eV": 0.33, "0 to 1.5 eV": 0.28}, "shares_at_the_fermi_level_percent": {"Hf 5d": 51, "Ga 4p": 27, "Te 5p": 15, "Ga 4s": 2, "Te 5s": 1, "the rest": 4}, "states_at_the_fermi_level_per_eV_per_atom_of_its_element": {"Ga 4s": 0.023, "Ga 4p": 0.35, "Hf 5d": 0.65, "Te 5s": 0.013, "Te 5p": 0.19}}, "structure": {"origin_choice": 2, "cell": {"a": 3.838, "c": 8.732}, "sites": [["Ga", "2a", 0.75, 0.25, 0], ["Hf", "2c", 0.25, 0.25, 0.2526], ["Te", "2c", 0.25, 0.25, 0.6257]], "relaxed_in": "r²SCAN", "starting_structure": "a calculated one from the Alexandria database"}, "ground_state": {"method": "r²SCAN", "program": "our DFT code", "energy_above_hull_meV_per_atom": 120, "magnetic_order": "none"}, "notes_on_the_results": {"notes": ["Part of Ga 4p lies far down, among the s bands, which pull its lower mark down to −7.7 eV, so that isn't given as a value.", "Part of Hf 5d lies far down, among the s bands, which pull its lower mark down to −7.7 eV, so that isn't given as a value.", "Within 1.5 eV of the Fermi level the density of states, per eV and atom and averaged over about 0.1 eV, is highest (1.09) at −0.75 eV. It stays above half of that from −0.97 to −0.18 eV. Within 1.5 eV of the Fermi level it is lowest (0.19) at +1.35 eV."]}, "run_times": {"this_property": ["Our DFT code, r²SCAN single point with density of states (6 atoms, 324 k-points, 2,312-point k-mesh for the density of states): 93 s on 4 vCPUs (Intel Xeon)."]}}